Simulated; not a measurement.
{"step": "ScI* → Sc* + I*", "face": "Al₃Sc(111)", "about": "Part of a network of reactions for the thermal atomic layer deposition of Al3Sc on itself. The slab was cut from the crystal at rev-vdW-DF2's lattice (a = 4.094 Å), and is 7.3 Å thick, with its lowest 50% of atoms held and Al and Sc outermost. In rev-vdW-DF2 it had the lowest surface energy of 9 endings of 5 low-index faces that aren't polar, each in its smallest cell, at chemical potentials midway between those of the film's equilibria with its two neighbouring solids. In rev-vdW-DF2's tests of this slab with Cl, CO and an adatom, a finer k-mesh than the energies' moved an energy of adsorption by up to 0.03 eV (2.3%), a wider cell (where the site was the same) by 0.04 eV (2.8%), and more held layers by 0.11 eV (7.6%), where the percentages are of those energies' mean size.", "method": "Plane-wave PAW DFT in our DFT code. rev-vdW-DF2 made the structures and vibrations, from starts that learned potentials proposed, and r²SCAN+rVV10, optB88-vdW and RPBE are single points on those structures. optB88-vdW is close kin to rev-vdW-DF2, so their agreement shows little, and RPBE has no dispersion, so it binds large fragments too weakly. A star marks what is adsorbed. Each fragment is alone in its cell on a clean face, where a film that grows is crowded and rough. Energies are electronic, with no zero-point energy unless they say so. The slab is Al48Sc16, with its lowest 32 atoms held, in a cell of 1.16 nm² by 22.5 Å, with a dipole correction. Its k-mesh is 2×2 shifted for structures and 3×3 shifted for energies, which are extrapolated from a Gaussian smearing of 0.2 eV. Each energy had a search for lower electronic states. rev-vdW-DF2's also tested for a magnet, and the other methods have spin only where it found one. Wavenumbers are with the slab held still, so by the reduced mass the stretch of a bond to one of its atoms is too low, by up to about half where that atom is much the lighter. Reactants and products are each at their lowest found, and apart, from runs that aren't among those timed here. Atoms count as bonded within 1.22 times the sum of their covalent radii plus 0.1 Å, and hollows of different stacking aren't told apart.", "search": "The learned potential PET-MAD began 18 scans and 40 guesses with the bonds half made, and refined the lowest, which it also tried at 24 other places. Another learned potential climbed from 32 copies of the lowest tops. DFT tried 2 of the lowest paths, and a lower one may exist. Moves between sites and conformers are taken to be faster than the step. One calculator jumped between all these structures, which is the likely cause of any warning on its trajectory's energy.", "known_errors": ["Against 15 barriers of small molecules on Ru, Rh, Ir and NiAl, derived from measurements (three are those of functionals that match molecular beams, one of them RPBE), the mean absolute error was 0.41 eV (46% of the mean size) in rev-vdW-DF2, 0.50 (55%) in r²SCAN+rVV10, 0.35 (39%) in optB88-vdW and 0.16 (18%) in RPBE. On average rev-vdW-DF2 put the 7 from the gas 0.56 eV (77%) too low, the 5 splittings on the surface 0.29 eV (31%) too low and the 3 recombinations 0.28 eV (22%) too high. In rev-vdW-DF2, 29 differences between them of over 0.2 eV (0.87 on average) were 58% off, and 86% had the right sign. So rev-vdW-DF2 missed our pass mark (0.2 eV and 25%, with differences under 50% off and 85% right in sign). RPBE met it. Trends between faces are barely tested. No measured case had a halogen, a precursor or a large ligand, or was on Mo or a silicide.", "In all 26 whole reactions that were checked against tabulated enthalpies (of metal halides, carbonyls and RuO₄), all four methods put the way from the gaseous precursor to the film too far uphill, by a mean 1.6 to 1.9 eV a molecule (47% to 57% of the mean size). Their spread doesn't show this error, and how it's shared among the steps is unknown.", "A random 162 steps were searched again on PET-MAD alone, about three times as hard and from another seed. In rev-vdW-DF2 its top was over 0.1 eV lower (about 14% of a typical barrier) in 24, and that much higher in 11. Only 10 of the lower ones were converged saddles that lead to the products, and those were at most 0.5 eV lower.", "As a test of the program alone, VASP made r²SCAN+rVV10 single points on the same structures for 1099 steps of smaller fragments without spin. Its barriers differed from our DFT code's by a mean 0.004 eV (0.6% of their mean size), and by at most 0.03."], "outcome": "In DFT a rough band between a minimum of the reactants and one of the products showed no saddle above both, so the top is the highest minimum on it.", "top_above_the_reactants_eV": {"rev-vdW-DF2": 0.87, "r²SCAN+rVV10": 1.0, "optB88-vdW": 0.9, "RPBE": 0.94, "range": "0.13 eV, 14% of their mean size (0.13 eV without RPBE)"}, "reaction_energy_eV": {"rev-vdW-DF2": 0.83, "r²SCAN+rVV10": 0.94, "optB88-vdW": 0.87, "RPBE": 0.92, "range": "0.11 eV, 12% of their mean size (0.11 eV without RPBE)", "signs": "agree"}, "rates": {"about": "By transition-state theory, at kT/h over the highest in free energy of the top and the two sides, with no tunnelling, diffusion or count of equivalent paths. Where two fragments meet, a constant is per site, and is to be multiplied by both coverages. The adsorbate's atoms vibrate harmonically on a rigid slab, with imaginary modes and those under 50 cm⁻¹ raised to that, which understates the entropy of what is loosely bound.", "°C": [200, 300, 400], "forward": {"rev-vdW-DF2_zero_point_change_to_the_top_eV": 0.0, "rev-vdW-DF2_prefactor_over_the_top_at_300_°C_per_s": "1.6e+13", "log10_rate_constant_per_s": {"rev-vdW-DF2": [3.9, 5.6, 6.8], "r²SCAN+rVV10": [2.5, 4.5, 5.8], "optB88-vdW": [3.6, 5.4, 6.6], "RPBE": [3.1, 4.9, 6.2], "range": [1.4, 1.1, 1.0], "range_without_RPBE": [1.4, 1.1, 1.0]}}, "backward": {"rev-vdW-DF2_zero_point_change_to_the_top_eV": 0.0, "rev-vdW-DF2_prefactor_over_the_top_at_300_°C_per_s": "1.4e+13", "log10_rate_constant_per_s": {"rev-vdW-DF2": [12.7, 12.8, 12.9], "r²SCAN+rVV10": [12.4, 12.6, 12.8], "optB88-vdW": [12.8, 13.0, 13.1], "RPBE": [12.8, 12.9, 13.0], "range": [0.4, 0.4, 0.3], "range_without_RPBE": [0.4, 0.4, 0.3]}}}, "in_rev-vdW-DF2": {"apart": {"ScI*": "Sc to 3 Al and 1 Sc; I to 1 Sc", "Sc*": "Sc to 3 Al", "I*": "I to 2 Al and 1 Sc"}, "along_the_path": {"before": {"eV_against_the_top_on_the_structures_mesh": -0.89, "parting_Sc1–I2_Å": 2.77, "bonded": "Sc to 3 Al and 1 Sc; I to 1 Sc"}, "top": {"eV_against_the_top_on_the_structures_mesh": 0.0, "parting_Sc1–I2_Å": 4.64, "bonded": "Sc to 3 Al; I to 2 Al and 1 Sc"}, "after": {"eV_against_the_top_on_the_structures_mesh": 0.0, "parting_Sc1–I2_Å": 4.64, "bonded": "Sc to 3 Al; I to 2 Al and 1 Sc"}}, "at_the_top": {"bonds_to_the_slab_Å": {"Sc1–Al(s)": [2.71, 2.71, 2.77], "I2–Sc(s)": [2.89], "I2–Al(s)": [3.15, 3.17]}, "bader_charge_e": 0.31, "bader_charges_e": {"Sc1": 0.97, "I2": -0.66}, "work_function_eV": {"clean": 4.43, "with_it": 3.7}, "d_band_centre_of_the_bonded_atoms_when_clean_eV": 1.95, "largest_move_of_a_slab_atom_Å": 0.19, "wavenumbers_cm-1": "21 26 95 102 116 225", "structure_Å": "Sc1 0.00 0.00 1.96; I2 -3.99 2.33 2.44; Al(s) 0.13 1.71 -0.14; Al(s) 1.65 -0.96 -0.06; Al(s) -1.42 -0.97 -0.13; Sc(s) -2.74 1.58 -0.06; Al(s) -5.75 1.52 -0.07; Al(s) -4.20 4.22 -0.08"}}, "notes": ["Another path has a saddle in rev-vdW-DF2, at +0.27 eV from this top."], "run_times": ["a search for a fragment's poses with the learned potential PET-MAD (66 atoms): 146 s on 16 vCPUs (AMD EPYC).", "a search for a step's saddles with the learned potential PET-MAD (66 atoms): 480 s on 16 vCPUs (AMD EPYC).", "rev-vdW-DF2 search for a saddle and its ends in our DFT code, with the learned potential PET-MAD choosing the steps (66 atoms): 871 s on 16 vCPUs (Intel Xeon).", "rev-vdW-DF2 relaxation of a slab in our DFT code (64 atoms): 17 s on 16 vCPUs (AMD EPYC).", "rev-vdW-DF2 single point on a slab in our DFT code, with a search for lower electronic states, 3 runs (64 to 66 atoms): 12 to 194 s each on 16 vCPUs (AMD EPYC).", "r²SCAN+rVV10 single point on a slab in our DFT code, with a search for lower electronic states, 2 runs (64 to 66 atoms): 60 to 69 s each on 16 vCPUs (AMD EPYC).", "optB88-vdW single point on a slab in our DFT code, with a search for lower electronic states, 2 runs (64 to 66 atoms): 29 to 40 s each on 16 vCPUs (AMD EPYC).", "RPBE single point on a slab in our DFT code, with a search for lower electronic states, 2 runs (64 to 66 atoms): 25 to 40 s each on 16 vCPUs (AMD EPYC).", "searches for saddles and their ends with a learned potential, and not DFT (66 atoms): 20 s on one shared H100.", "rev-vdW-DF2 force constants of an adsorbate by finite differences in our DFT code (66 atoms): 85 s on 16 vCPUs (AMD EPYC)."]}